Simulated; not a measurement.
{"formula": "La2PdCu4Ga3", "space_group": "P-4m2", "property": "electric field gradients and quadrupole couplings", "method": {"name": "r²SCAN", "program": "our DFT code", "known_error": "In our tests on 74 crystals, 83 quadrupole couplings of various elements lay typically 10% from the measured ones, and within 25% four times in five, though small ones can be far off."}, "notes": ["The gradients are for atoms at rest. Vzz is the tensor's principal value of largest size. A coupling is the size of eQVzz/h, for the isotope's tabulated quadrupole moment Q (Stone, IAEA, INDC(NDS)-0833, 2021). A site's number counts its element's sites in the structure's order.", "The gradient at Pd is what is left of large parts that cancel. In our repeats of gradients over 0.3 × 10²¹ V/m² that passed our other checks, our DFT code's and VASP's sizes differed by over a quarter at 3 of 36 sites of Pd and 12 of 55 of Pt."], "caution": "Some of these results are doubtful; see the notes after them.", "values": {"sites": {"La": {"Vzz_1e21_V_per_m2": -4.14, "asymmetry": 0.23, "isotope": "139La", "quadrupole_coupling_size_MHz": 20.6, "highest_NQR_line_MHz": 4.39}, "Pd": {"Vzz_1e21_V_per_m2": 7.17, "asymmetry": 0.0, "isotope": "105Pd", "quadrupole_coupling_size_MHz": 114, "highest_NQR_line_MHz": 34.3}, "Cu1": {"Vzz_1e21_V_per_m2": 0.45, "asymmetry": 0.0, "Vzz_axis": "along c", "isotope": "63Cu", "quadrupole_coupling_size_MHz": 2.37, "highest_NQR_line_MHz": 1.18}, "Cu2": {"Vzz_1e21_V_per_m2": 0.14, "asymmetry": 0.0, "Vzz_axis": "along c", "isotope": "63Cu", "quadrupole_coupling_size_MHz": 0.738, "highest_NQR_line_MHz": 0.369}, "Cu3": {"Vzz_1e21_V_per_m2": -1.04, "asymmetry": 0.5, "Vzz_axis": "along c (towards a neighbouring Ga)", "isotope": "63Cu", "quadrupole_coupling_size_MHz": 5.54, "highest_NQR_line_MHz": 2.89}, "Ga1": {"Vzz_1e21_V_per_m2": -4.02, "asymmetry": 0.0, "isotope": "69Ga", "quadrupole_coupling_size_MHz": 16.6, "highest_NQR_line_MHz": 8.3}, "Ga2": {"Vzz_1e21_V_per_m2": 0.59, "asymmetry": 0.1, "isotope": "69Ga", "quadrupole_coupling_size_MHz": 2.45, "highest_NQR_line_MHz": 1.23}}}, "structure": {"cell": {"a": 4.287, "c": 9.968}, "sites": [["La", "2g", 0, 0.5, 0.248], ["Pd", "1a", 0, 0, 0], ["Cu", "1c", 0.5, 0.5, 0.5], ["Cu", "1d", 0, 0, 0.5], ["Cu", "2g", 0, 0.5, 0.8649], ["Ga", "1b", 0.5, 0.5, 0], ["Ga", "2g", 0, 0.5, 0.6198]], "relaxed_in": "r²SCAN", "starting_structure": "a calculated one from the Alexandria database"}, "ground_state": {"method": "r²SCAN", "program": "our DFT code", "energy_above_hull_meV_per_atom": 59, "magnetic_order": "none"}, "notes_on_the_results": {"notes": ["By Löwdin's projections, Cu1's d orbitals hold 9.69 electrons, and dxy + dx²−y² − (dxz + dyz)/2 − dz² is 0.00, with z along the axis of Vzz; Cu2's d orbitals hold 9.69 electrons, and dxy + dx²−y² − (dxz + dyz)/2 − dz² is 0.00, with z along the axis of Vzz; Cu3's d orbitals hold 9.70 electrons, and dxy + dx²−y² − (dxz + dyz)/2 − dz² is +0.01, with z along the axis of Vzz. These counts move charge from anions to cations, so they compare only between sites with like neighbours, and to about 0.03 electron. A positive imbalance makes Vzz more positive, but uneven p orbitals, which aren't counted, often outweigh it.", "At La, Pd, Ga1 and Ga2, a coarser mesh of k-points may change the gradient by up to a quarter, or by 0.04 × 10²¹ V/m² where it is small."]}, "run_times": {"this_property": ["Our DFT code, r²SCAN single point with electric field gradients (10 atoms, 2,250 k-points): 31 s on 16 vCPUs (AMD EPYC).", "Our DFT code, r²SCAN single point with electric field gradients (10 atoms, 1,024 k-points): 80 s on 4 vCPUs (Intel Xeon).", "Our DFT code, r²SCAN single point (10 atoms, 486 k-points): 54 s on 4 vCPUs (Intel Xeon).", "Together these used 17 vCPU-minutes."]}}